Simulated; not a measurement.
{"formula": "Cu3VSe2S2", "space_group": "Cmm2", "property": "electronic permittivity and Born charges", "method": {"name": "HSE06 perturbation theory, with the ions held, on the structure from r²SCAN", "program": "dft", "known_error": "In our tests of HSE06 on 19 crystals without moments, the electronic permittivity was typically 2% from the measured one, and at worst 35% too low."}, "notes": ["The indices and the reflectance, at normal incidence, hold well below the gap and above the vibrations, and the polarisability is by Clausius and Mossotti's relation. A single permittivity is a mean over directions, and the single index and the reflectance follow from the mean electronic permittivity. The principal indices are listed lowest first, and the birefringence is their spread.", "Tensors have x along a and y in the plane of a and b, and a Born tensor is that of the atom at its site's listed position, with a row for each direction of the field. An element's sites are numbered in the structure's order.", "The structure's stability wasn't tested in HSE06.", "The remaining notes are on the crystal's structure and ground state.", "r²SCAN puts Cu's and Ag's filled d levels too high, so such a compound's gap is typically 0.6 to 1.1 eV too narrow, and can close."], "caution": "Some of these results are doubtful; see the notes after them.", "values": {"electronic_permittivity": 6.38, "refractive_index": 2.53, "principal_refractive_indices": [2.507, 2.513, 2.559], "birefringence": 0.053, "reflectance_below_the_gap": 0.187, "electronic_polarisability_Å3_per_formula_unit": 25.2, "electronic_permittivity_tensor": [[6.55, 0, 0], [0, 6.28, 0], [0, 0, 6.32]], "born_charges_e": [{"site": "Cu1", "mean": 0.17, "tensor": [[0.29, 0, 0], [0, 0.24, 0], [0, 0, -0.04]]}, {"site": "Cu2", "mean": 0.17, "tensor": [[0.03, -0.11, 0], [-0.2, 0.2, 0], [0, 0, 0.27]]}, {"site": "V", "mean": 1.75, "tensor": [[1.66, 0, 0], [0, 1.83, 0], [0, 0, 1.75]]}, {"site": "Se", "mean": -0.53, "tensor": [[-1.12, 0, -0.87], [0, 0.04, 0], [-0.84, 0, -0.49]]}, {"site": "S", "mean": -0.6, "tensor": [[0.12, 0, 0], [0, -1.28, 0.96], [0, 0.96, -0.64]]}]}, "structure": {"cell": {"a": 7.615, "b": 7.886, "c": 5.475}, "sites": [["Cu", "2a", 0, 0, 0], ["Cu", "4c", 0.25, 0.25, 0.4821], ["V", "2a", 0, 0, 0.4928], ["Se", "4d", 0.2524, 0, 0.7372], ["S", "4e", 0, 0.2274, 0.258]], "relaxed_in": "r²SCAN", "starting_structure": "a calculated one from the Materials Project"}, "ground_state": {"method": "r²SCAN", "program": "dft", "energy_above_hull_meV_per_atom": 0, "magnetic_order": "none"}, "notes_on_the_results": {"notes": ["Where the gap without exact exchange is narrow or closed, as it is here, HSE06's electronic permittivity can be far off."]}, "run_times": {"this_property": ["HSE06 single point (8 atoms, 48 k-points): 16 s on 16 vCPUs (AMD EPYC).", "HSE06 DFPT permittivity and Born charges with their ground state (8 atoms, 48 k-points, further k-points of its own for the field's response): 78 s on 16 vCPUs (AMD EPYC).", "Together these used 25 vCPU-minutes."]}}